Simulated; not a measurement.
{"formula": "AgZn2InTe4", "space_group": "I-42m", "property": "electronic permittivity and Born charges", "method": {"name": "HSE06 perturbation theory, with the ions held, on the structure from r²SCAN+rVV10", "program": "dft", "known_error": "In our tests of HSE06 on 19 crystals without moments, the electronic permittivity was typically 2% from the measured one, and at worst 35% too low."}, "notes": ["The structure's stability wasn't tested in HSE06.", "The values leave out spin–orbit coupling.", "The remaining notes are on the crystal's structure and ground state.", "r²SCAN+rVV10 puts Cu's and Ag's filled d levels too high, so such a compound's gap is typically 0.6 to 1.1 eV too narrow, and can close.", "With spin–orbit coupling a gap in r²SCAN+rVV10 is usually too narrow, so it needn't be nearer the real one than the gap without."], "caution": "Some of these results are doubtful; see the notes after them.", "values": {"electronic_permittivity": null, "refractive_index": null, "principal_refractive_indices": null, "birefringence": null, "reflectance_below_the_gap": null, "electronic_polarisability_Å3_per_formula_unit": null, "electronic_permittivity_tensor": null, "born_charges_e": null}, "structure": {"cell": {"a": 6.259, "c": 12.528}, "sites": [["Ag", "2a", 0, 0, 0], ["Zn", "4d", 0, 0.5, 0.25], ["In", "2b", 0, 0, 0.5], ["Te", "8i", 0.2472, 0.2472, 0.1335]], "relaxed_in": "r²SCAN+rVV10", "starting_structure": "a calculated one from the Materials Project"}, "ground_state": {"method": "r²SCAN+rVV10", "program": "dft", "energy_above_hull_meV_per_atom": 10, "magnetic_order": "none"}, "notes_on_the_results": {"notes": ["The numbers that follow are only as calculated, and are too unsure to count as results. The response to a field didn't converge with the k-points of our usual mesh, and no finer one was run.", "Electronic permittivity ε∞, with the ions held: 7.39 in the plane of a and b and 7.49 along c, with a mean of 7.43. Well below the gap and above the vibrations, the mean gives a refractive index of 2.725, and the birefringence is 0.018, with the higher index for a field along c.", "Born charges in e, as means over directions: Ag +1.02, Zn +2.09, In +2.74 (principal values +2.57, +2.57 and +3.07), Te −1.99 (principal values −2.20, −2.20 and −1.56).", "Where the gap without exact exchange is narrow or closed, as it is here, HSE06's electronic permittivity can be far off."]}, "run_times": {"this_property": ["HSE06 single point (8 atoms, 32 k-points): 68 s on 16 vCPUs (Intel Xeon).", "HSE06 DFPT permittivity and Born charges with their ground state (8 atoms, 32 k-points): 12 min on 16 vCPUs (Intel Xeon).", "Together these used 3.5 vCPU-hours."]}}